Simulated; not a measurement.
{"formula": "BaNiIrO6", "space_group": "P312", "property": "electronic permittivity and Born charges", "method": {"name": "HSE06 perturbation theory, with the ions held, on the structure from r²SCAN+U (U = 2.4 eV on Ni), in its magnetic order and averaged over that order's domains", "program": "dft", "known_error": "In our tests of HSE06 on 15 magnetic insulators, beside four in which it gave no value or didn't finish, the electronic permittivity was typically 6% from the measured one, and no crystal's mean error was much over 10%, except in two compounds of Eu, whose values were 20 and 51% too high, but no tested crystal had a moment on a 4d or 5d metal."}, "notes": ["The indices and the reflectance, at normal incidence, hold well below the gap and above the vibrations, and the polarisability is by Clausius and Mossotti's relation. A single permittivity is a mean over directions, and the single index and the reflectance follow from the mean electronic permittivity. The principal indices are listed lowest first, and the birefringence is their spread.", "Tensors have x along a and y in the plane of a and b, and a Born tensor is that of the atom at its site's listed position, with a row for each direction of the field.", "The structure's stability wasn't tested in HSE06.", "The values leave out spin–orbit coupling.", "The remaining notes are on the crystal's structure and ground state.", "The magnetic orders were compared without spin–orbit coupling, which is strong on Ir, and can change which is lowest.", "r²SCAN+U can choose the wrong magnetic order, or give one to a crystal that really has none."], "caution": "Some of these results are doubtful; see the notes after them.", "structure": {"cell": {"a": 5.035, "c": 5.815}, "sites": [["Ba", "1a", 0, 0, 0], ["Ni", "1d", "1/3", "2/3", 0.5], ["Ir", "1f", "2/3", "1/3", 0.5], ["O", "6l", 0.3713, -0.0082, 0.6799]], "relaxed_in": "r²SCAN+U (U = 2.4 eV on Ni)", "starting_structure": "a calculated one from the Alexandria database"}, "values": {"electronic_permittivity": 6.66, "refractive_index": 2.58, "principal_refractive_indices": [1.956, 2.843, 2.843], "birefringence": 0.887, "reflectance_below_the_gap": 0.195, "electronic_polarisability_Å3_per_formula_unit": 19.9, "electronic_permittivity_tensor": [[8.08, 0, 0], [0, 8.08, 0], [0, 0, 3.83]], "born_charges_e": [{"site": "Ba", "mean": 3.12, "tensor": [[2.41, 0, 0], [0, 2.41, 0], [0, 0, 4.54]]}, {"site": "Ni", "mean": 3.68, "tensor": [[5.21, 0, 0], [0, 5.21, 0], [0, 0, 0.62]]}, {"site": "Ir", "mean": 6.34, "tensor": [[8.07, 0, 0], [0, 8.07, 0], [0, 0, 2.89]]}, {"site": "O", "mean": -2.19, "tensor": [[-1.16, 0.83, 0.56], [-0.28, -4.07, 0.57], [0.56, 0.26, -1.34]]}]}, "ground_state": {"method": "r²SCAN+U", "program": "dft", "energy_above_hull_meV_per_atom": 64, "magnetic_order": "antiferromagnetic"}, "notes_on_the_results": {"notes": ["Where the gap without exact exchange is narrow or closed, as it is here, HSE06's electronic permittivity can be far off.", "The remaining notes are on the crystal's structure and ground state.", "In its magnetic order, a distortion shifts atoms by up to 0.01 Å, which is averaged out in the structure that is given.", "The crystal has moments on Ir, which has no U, and in our tests on such compounds the gap in r²SCAN+U was typically a third of HSE06's."]}, "run_times": {"this_property": ["HSE06 single point (36 atoms, 18 k-points, spin-polarised): 77 s on 16 vCPUs (AMD EPYC).", "HSE06 DFPT permittivity and Born charges with their ground state (36 atoms, 18 k-points, further k-points of its own for the field's response, spin-polarised): 21 min on 32 vCPUs (Intel Xeon).", "Together these used 12 vCPU-hours."]}}